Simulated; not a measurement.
{"formula": "Hf2IrGe", "space_group": "P2_1/m", "property": "plasma frequency and Fermi velocity", "method": {"name": "r²SCAN", "program": "The DFT code and BoltzTraP2 26.3.1", "known_error": "In our tests on 28 metals, its plasma frequencies missed the measured ones by 13% in the median and were mostly too high, most of all in the magnets Fe and FeSn, at 1.7 and 2.6 times the measured."}, "notes": ["BoltzTraP2 interpolated the bands from 990 irreducible k-points. The sums over the Fermi surface are at 300 K, without spin–orbit coupling. The plasma frequency is Drude's, unscreened. All electrons are taken to have one mean free path λ, which isn't calculated. Correlations that make electrons heavier are left out."], "values": {"plasma_frequency_eV": 3.94, "rms_fermi_velocity_1e5_m_per_s": 4.06, "resistivity_times_mean_free_path_1e-16_ohm_m2": 14.6, "lowest_plasma_frequency_eV": 3.3, "highest_plasma_frequency_eV": 4.83, "resistivity_times_mean_free_path_along_best_axis_1e-16_ohm_m2": 11.1, "resistivity_times_mean_free_path_along_worst_axis_1e-16_ohm_m2": 17.6}, "structure": {"cell": {"a": 5.373, "b": 3.982, "c": 7.472, "beta": 110.23}, "sites": [["Hf", "2e", 0.1831, 0.25, 0.4125], ["Hf", "2e", 0.7372, 0.25, 0.9391], ["Ir", "2e", 0.1287, 0.25, 0.7887], ["Ge", "2e", 0.6097, 0.25, 0.2934]], "relaxed_in": "r²SCAN", "starting_structure": "a calculated one from the Alexandria database"}, "ground_state": {"method": "r²SCAN", "program": "dft", "energy_above_hull_meV_per_atom": 24, "magnetic_order": "none"}, "notes_on_the_results": {"notes": ["The plasma frequency is 4.83 eV at 3° from [101], 3.52 along b and 3.30 at 17° from [10−1], with a root mean square of 3.94. On their own k-mesh, these sums have 0.68 states per eV and atom at the Fermi level.", "The resistivity times λ is 11.1 × 10⁻¹⁶ Ω m² at 5° from [101], 17.1 at 15° from [10−1] and 17.6 along b, with a harmonic mean of 14.6.", "The remaining notes are on the crystal's structure and ground state.", "The crystal lies 24 meV per atom above another structure of this formula, one from our own calculations in space group Pmmn."]}, "run_times": {"this_property": ["r²SCAN single point with band energies, 5 runs (8 atoms, 288 k-points): from 10 s (bands at 144 k-points) to 26 s (bands at 990 k-points) on 16 vCPUs (AMD EPYC), summing to 94 s.", "BoltzTraP2, band interpolation and Boltzmann transport, 3 runs (8 atoms, 5 bands): from 6 s (144 irreducible k-points) to 8 s (990 irreducible k-points) on 4 vCPUs (AMD EPYC), summing to 21 s.", "Together these used 26 vCPU-minutes."]}}